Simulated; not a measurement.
{"formula": "C15H12BF4N3O", "space_group": "P-1", "property": "Bader charges", "method": {"name": "r²SCAN+rVV10, with Bader's analysis of the density", "program": "our DFT code", "known_error": "In our tests on over 100 crystals, our DFT code's and VASP's mean charges of an element differed by 0.01 e in the median, and by about 0.3 e at most, in perchlorates, where our DFT code's match a calculation with all the electrons."}, "notes": ["Sites are numbered by element in the order of the structure's list, and are given only where an element's atoms differ by 0.05 e or more.", "A Bader charge is not an oxidation state: in a salt it's usually smaller, and in an alloy it also counts how the atoms share the space.", "Our own script averages the atoms' charges, and gives any maximum of the density on a bond between two like atoms of a non-metal or metalloid to those atoms.", "The remaining notes are on the crystal's structure and ground state.", "In a crystal of molecules, the gap in r²SCAN+rVV10 was typically 35 to 45% narrower than by G₀W₀ in our tests."], "values": {"mean_charges_e": {"C": 0.19, "H": 0.18, "B": 2.52, "O": -1.23, "N": -0.94, "F": -0.86}, "charges_of_unlike_sites_e": {"C1": -0.03, "C2": -0.05, "C3": -0.02, "C4": -0.03, "C5": -0.05, "C6": 0.59, "C7": -0.05, "C8": 0.0, "C9": 0.02, "C10": 0.02, "C11": 0.0, "C12": 0.5, "C13": 1.43, "C14": 0.03, "C15": 0.47, "H1": 0.06, "H2": 0.1, "H3": 0.05, "H4": 0.14, "H5": 0.08, "H6": 0.13, "H7": 0.09, "H8": 0.11, "H9": 0.52, "H10": 0.14, "H11": 0.54, "H12": 0.19, "N1": -0.67, "N2": -0.79, "N3": -1.36}, "mean_basin_volumes_Å3": {"C": 9.8, "H": 4.9, "B": 1.0, "O": 17.5, "N": 13.1, "F": 15.7}}, "structure": {"cell": {"a": 8.151, "b": 8.35, "c": 10.382, "alpha": 87.06, "beta": 70.27, "gamma": 80}, "sites": [["C", "2i", 0.0013, 0.2207, 0.1887], ["C", "2i", 0.0332, 0.6334, 0.6071], ["C", "2i", 0.0327, 0.2249, 0.3127], ["C", "2i", 0.0904, 0.6435, 0.8547], ["C", "2i", 0.1262, 0.4987, 0.6504], ["C", "2i", 0.1377, 0.0843, 0.356], ["C", "2i", 0.1539, 0.5028, 0.7754], ["C", "2i", 0.1769, 0.9308, 0.2908], ["C", "2i", 0.2669, 0.611, 0.1532], ["C", "2i", 0.28, 0.8024, 0.328], ["C", "2i", 0.3122, 0.4556, 0.098], ["C", "2i", 0.32, 0.6437, 0.2618], ["C", "2i", 0.3467, 0.8269, 0.437], ["C", "2i", 0.4087, 0.3322, 0.1509], ["C", "2i", 0.4589, 0.3682, 0.2588], ["H", "2i", 0.0105, 0.6312, 0.5104], ["H", "2i", 0.0503, 0.1144, 0.123], ["H", "2i", 0.1084, 0.6499, 0.9527], ["H", "2i", 0.1211, 0.9162, 0.2122], ["H", "2i", 0.1777, 0.3892, 0.5878], ["H", "2i", 0.193, 0.7075, 0.1118], ["H", "2i", 0.2231, 0.3958, 0.8099], ["H", "2i", 0.2732, 0.4281, 0.0129], ["H", "2i", 0.325, 0.9989, 0.5786], ["H", "2i", 0.4464, 0.2106, 0.1081], ["H", "2i", 0.4533, 0.5521, 0.3886], ["H", "2i", 0.4667, 0.7188, 0.6926], ["B", "2i", 0.276, 0.0599, 0.8583], ["O", "2i", 0.4452, 0.7243, 0.4806], ["N", "2i", 0.1931, 0.1059, 0.4587], ["N", "2i", 0.289, 0.9792, 0.4959], ["N", "2i", 0.414, 0.52, 0.3098], ["F", "2i", 0.1146, 0.1319, 0.8449], ["F", "2i", 0.2521, 0.9374, 0.9562], ["F", "2i", 0.357, 0.1773, 0.8939], ["F", "2i", 0.3888, 0.9905, 0.7298]], "relaxed_in": "r²SCAN+rVV10", "starting_structure": "a measured one from the Crystallography Open Database"}, "ground_state": {"method": "r²SCAN+rVV10", "program": "our DFT code", "energy_above_hull_meV_per_atom": 229, "magnetic_order": "none"}, "run_times": {"this_property": ["Our DFT code, r²SCAN+rVV10 single point with Bader charges (72 atoms, 72 k-points): 80 s on 16 vCPUs (Intel Xeon)."]}}